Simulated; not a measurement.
{"series": "Single impacts of Ar at 50 eV on a rearranged form of amorphous SiO₂ with F, at 75° from the normal", "what_changes": "the aim, and with it the azimuth", "about": "These values are gathered from the members' own records, and the series may have further members that aren't given here. A pair of members is compared in the methods that have both. The methods disagree on it if two put it in opposite orders, each by more than any stated margin, and it's otherwise too close to tell if one is within that margin. Signs are counted likewise. A percentage is null where the mean size is within the margin. Agreement between methods doesn't show that they're right.", "quantities": [{"quantity": "the projectile's greatest depth beneath the host's highest atom, in Å", "methods_and_checks": ["Each value is from one trajectory of a neutral atom into a slab at rest, by Born–Oppenheimer dynamics in VASP in the functional that is named. It hasn't been checked against measurements."], "members": [{"member": "point 1 of an evenly scattered sequence", "note": "The run in r²SCAN was stopped early, at 299 fs. Its own record lists a doubt.", "r²SCAN": -0.06}, {"member": "point 2 of an evenly scattered sequence", "note": "Its own record lists a doubt.", "r²SCAN": -0.96}]}, {"quantity": "the greatest kinetic energy of any of the slab's atoms, in eV", "methods_and_checks": ["Each value is from one trajectory of a neutral atom into a slab at rest, by Born–Oppenheimer dynamics in VASP in the functional that is named. It hasn't been checked against measurements."], "members": [{"member": "point 1 of an evenly scattered sequence", "note": "The run in r²SCAN was stopped early, at 299 fs. Its own record lists a doubt.", "r²SCAN": 27.54}, {"member": "point 2 of an evenly scattered sequence", "note": "Its own record lists a doubt.", "r²SCAN": 19.07}]}, {"quantity": "the potential energy at the step with the greatest force on the projectile, in eV", "methods_and_checks": ["Single points in VASP on structures from one r²SCAN trajectory for each member, counted from the slab at rest and the projectile far away. All the methods share those structures, and what an impact leaves is partly chance, so their agreement doesn't make a jump between members a trend. No such energy has been checked against a measurement."], "members": [{"member": "point 1 of an evenly scattered sequence", "note": "The run in r²SCAN was stopped early, at 299 fs. Its own record lists a doubt.", "r²SCAN": 16.56, "r²SCAN+rVV10": 16.46, "PBEsol": 15.9, "RPBE": 16.8}, {"member": "point 2 of an evenly scattered sequence", "note": "Its own record lists a doubt.", "r²SCAN": 13.59, "r²SCAN+rVV10": 13.48, "PBEsol": 12.87, "RPBE": 13.87}], "agreement": {"margin": 0.2, "all methods": {"on_each_member's_sign": {"agree": 2, "disagree": 0}, "on_each_pair's_order": {"agree": 1, "disagree": 0}}, "r²SCAN+rVV10 against r²SCAN": {"on_each_member's_sign": {"agree": 2, "disagree": 0}, "on_each_pair's_order": {"agree": 1, "disagree": 0}, "mean_difference": -0.105, "mean_absolute_difference_as_percent_of_the_mean_size": 0.7, "mean_absolute_difference_in_changes_between_members_as_percent_of_their_mean_size": 0.3}, "PBEsol against r²SCAN": {"on_each_member's_sign": {"agree": 2, "disagree": 0}, "on_each_pair's_order": {"agree": 1, "disagree": 0}, "mean_difference": -0.69, "mean_absolute_difference_as_percent_of_the_mean_size": 4.6, "mean_absolute_difference_in_changes_between_members_as_percent_of_their_mean_size": 2.0}, "RPBE against r²SCAN": {"on_each_member's_sign": {"agree": 2, "disagree": 0}, "on_each_pair's_order": {"agree": 1, "disagree": 0}, "mean_difference": 0.26, "mean_absolute_difference_as_percent_of_the_mean_size": 1.7, "mean_absolute_difference_in_changes_between_members_as_percent_of_their_mean_size": 1.3}}}]}